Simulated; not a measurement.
{"formula": "K2IrAgH6", "space_group": "P-3m1", "property": "Mössbauer parameters", "of": {"nucleus": "193Ir"}, "method": {"name": "r²SCAN", "program": "dft", "known_error": "These runs use's own PAW data, which differ from the ground state's."}, "notes": ["Spin–orbit coupling is left out, which can move the gradients at and beside Ir. In our tests it moved some heavy elements' by next to nothing, and Bi's in Bi₂Se₃ by over half.", "The remaining notes are on the crystal's structure and ground state.", "The gap in r²SCAN is typically 20 to 30% too narrow, by our tests.", "With spin–orbit coupling a gap in r²SCAN is usually too narrow, so it needn't be nearer the real one than the gap without."], "structure": {"cell": {"a": 5.715, "c": 5.36}, "sites": [["K", "2d", "1/3", "2/3", 0.2127], ["Ir", "1a", 0, 0, 0], ["Ag", "1b", 0, 0, 0.5], ["H", "6i", 0.1415, 0.8585, 0.8271]], "relaxed_in": "r²SCAN", "starting_structure": "a calculated one from the Alexandria database"}, "values": {"sites": {"Ir": {"isomer_shift_mm_per_s": 0.09, "quadrupole_splitting_mm_per_s": 1.53, "Vzz_1e21_V_per_m2": 9.91, "asymmetry": 0, "Vzz_axis": "along c"}}}, "ground_state": {"method": "r²SCAN", "program": "dft", "energy_above_hull_meV_per_atom": 31, "magnetic_order": "none"}, "notes_on_the_results": {"notes": ["The parameters are for atoms at rest. Velocities are for the γ ray of 73 keV. The splitting has the sign of eQVzz, for the ground level's tabulated quadrupole moment Q of +751 mb (Stone, IAEA, INDC(NDS)-0833, 2021).", "By Löwdin's projections in the DFT code, Ir's d orbitals hold 8.15 electrons, and dxy + dx²−y² − (dxz + dyz)/2 − dz² is +0.07, with z along the axis of Vzz. These counts move charge from anions to cations, so they compare only between sites with like neighbours, and to about 0.03 electron. A positive imbalance makes Vzz more positive, but uneven p orbitals, which aren't counted, often outweigh it.", "The isomer shift is against Ir metal, from the density at the nucleus by a straight line that is fitted to the measured shifts of 7 sites. So few sites make the known error itself unsure, and five of them are complex ions, which we calculated in salts of our own choice."]}, "run_times": {"this_property": ["r²SCAN single point with electric field gradients (10 atoms, 336 k-points): 11 s on 4 vCPUs (Intel Xeon).", "r²SCAN single point (10 atoms, 336 k-points): 14 s on 4 vCPUs (Intel Xeon).", "Together these used 1.7 vCPU-minutes."]}}